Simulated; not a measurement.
{"formula": "YCoSi2", "space_group": "Cmcm", "property": "relaxed structure and formation energy", "method": {"name": "r²SCAN", "program": "dft", "known_error": "On alloys and other crystals with few anions or none in our tests, it missed measured formation enthalpies by 0.05 eV per atom and volumes by 1.5% on average."}, "notes": ["A learned potential took the relaxation's first steps, and DFT finished it. No distortion of lower symmetry was looked for, except any that an order of spins or orbitals brings, so the crystal may be unstable against one.", "The hull is built from a list of measured and predicted phases of these elements, in the same method. Most of those were relaxed by a learned potential and then loosely by DFT, which in a few left the potential's cell as it was.", "In our tests the cohesive energies of 22 transition metals missed by 0.4 eV per atom on average, and a compound carries its elements' errors in proportion.", "The states at the Fermi level are averaged over about 0.1 eV.", "A label such as Si1 counts that element's sites, in the structure's order.", "The formation energy is relative to hcp Y (ferromagnetic in r²SCAN, unlike the real metal; the moments lower it by about 40 meV per atom), ferromagnetic fcc Co (lower in r²SCAN than its usual form) and diamond Si.", "r²SCAN puts the magnetic metals Cr, Fe and Co too low in energy beside many of their compounds, so one that has been made can seem unstable, most of all where that element is among its competing phases. In our tests, the formation energies of CoSb, Co₂P, Zr₂Co, HfCo₂, FeGe, FeSi and Cr₃Si lay about 0.1 to 0.2 eV per atom above measured ones, but those of Pt's alloys with Cr or Fe (CrPt₃, FePt, FePt₃ and Fe₃Pt) lay about as far below."], "structure": {"cell": {"a": 4.024, "b": 16.178, "c": 3.957}, "sites": [["Y", "4c", 0, 0.1085, 0.25], ["Co", "4c", 0, 0.3205, 0.25], ["Si", "4c", 0, 0.4567, 0.25], ["Si", "4c", 0, 0.7501, 0.25]], "relaxed_in": "r²SCAN", "before_relaxation": {"source": "a calculated one from the Materials Project", "space_group": "Cmcm", "cell": {"a": 4.023, "b": 16.184, "c": 3.954}, "sites": [["Y", "4c", 0, 0.1082, 0.25], ["Co", "4c", 0, 0.3205, 0.25], ["Si", "4c", 0, 0.4567, 0.25], ["Si", "4c", 0, 0.7498, 0.25]]}}, "values": {"formation_energy_eV_per_atom": -0.749, "energy_above_hull_meV_per_atom": 0, "cohesive_energy_eV_per_atom": 5.29, "band_gap_eV": 0.0, "states_at_fermi_level_per_eV_per_atom": 0.44, "unenhanced_sommerfeld_coefficient_mJ_per_K2_per_mol_of_atoms": 1.04, "density_g_per_cm3": 5.26, "volume_Å3_per_atom": 16.1, "magnetic_order": "none", "dimensions_of_bonding": 3, "is_polar": false, "nearest_neighbours_Å": {"Co–Si": 2.2, "Y–Si": 3.01}, "neighbours": {"Y": "10 Si at 3.01 to 3.18 Å and 4 Co at 3.05 Å", "Co": "5 Si (1 at 2.20, 2 at 2.28 and 2 at 2.31 Å) and 4 Y at 3.05 Å", "Si1": "1 Co at 2.20 Å, 2 Si at 2.42 Å and 6 Y (4 at 3.01 and 2 at 3.18 Å)", "Si2": "4 Co (2 at 2.28 and 2 at 2.31 Å), 4 Si at 2.82 Å and 4 Y (2 at 3.02 and 2 at 3.05 Å)"}, "shortest_distances_of_other_pairs_Å": {"Co–Co": 3.63, "Y–Y": 3.96}, "lowest_mixture_of_other_formulas": [{"formula": "Y2Co3Si5", "space_group": "C2/c", "share_of_atoms": 0.833, "formation_energy_eV_per_atom": -0.712, "structure_is_from": "the Materials Project"}, {"formula": "YSi", "space_group": "Cmcm", "share_of_atoms": 0.167, "formation_energy_eV_per_atom": -0.9, "structure_is_from": "the Materials Project"}], "energy_above_that_mixture_meV_per_atom": -6}, "measured": ["Measurements find no magnetic order (a Pauli paramagnet; quoted by Duraj et al., Acta Physica Polonica A, 2014)."], "notes_on_the_results": {"notes": ["Another structure of this formula, one built by analogy with a form of TbFeSi₂, in space group P2_1/m, lies 2 meV per atom below the crystal, which counts as a tie, and has nearly the same volume.", "The relaxed crystal is itself among the listed phases, one from the Materials Project, and the Materials Project or the COD lists a sample in its space group.", "No lower state came from starting with parallel or opposed spins."]}, "run_times": {"relaxation_and_ground_state": ["r²SCAN single point, 10 runs (8 atoms): from 7 s (280 k-points, light settings) to 74 s (280 k-points, spin-polarised, light settings) on 4 vCPUs, summing to 3.8 min.", "r²SCAN single point, 4 runs (16 atoms, spin-polarised, light settings): from 13 s (160 k-points) to 53 s (192 k-points) on 16 vCPUs, summing to 1.7 min.", "r²SCAN relaxation (8 atoms, 270 k-points, 6 steps): 19 s on 16 vCPUs (Intel Xeon).", "r²SCAN single point with band energies (8 atoms, 360 k-points, bands at 286 k-points): 9 s on 16 vCPUs (AMD EPYC).", "Together these used 51 vCPU-minutes."]}}